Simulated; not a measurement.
{"formula": "V2RuB2", "space_group": "Cmmm", "property": "relaxed structure and formation energy", "method": {"name": "r²SCAN", "program": "dft", "known_error": "On alloys and other crystals with few anions or none in our tests, it missed measured formation enthalpies by 0.05 eV per atom and volumes by 1.5% on average. Its competing phases and elements may have used any of our builds. Put on one zero, their energies agreed within 0.13 meV per atom in nine of ten, but about one magnetic run in fifty ended in another state."}, "notes": ["A learned potential took the relaxation's first steps, and DFT finished it. No distortion of lower symmetry was looked for, except any that an order of spins or orbitals brings, so the crystal may be unstable against one.", "The hull is built from a list of measured and predicted phases of these elements, in the same method. Most of those were relaxed by a learned potential and then loosely by DFT, which in a few left the potential's cell as it was.", "In our tests the cohesive energies of 22 transition metals missed by 0.4 eV per atom on average, and a compound carries its elements' errors in proportion.", "The states at the Fermi level are averaged over about 0.1 eV.", "The formation energy is relative to bcc V, hcp Ru and α-rhombohedral B.", "Our list of phases has no other structure of this formula, so none was compared."], "structure": {"cell": {"a": 2.957, "b": 11.136, "c": 3.011}, "sites": [["V", "4i", 0, 0.1449, 0], ["Ru", "2c", 0.5, 0, 0.5], ["B", "4j", 0, 0.2932, 0.5]], "relaxed_in": "r²SCAN", "before_relaxation": {"source": "a calculated one, made by putting other elements into a structure from the Materials Project or the Crystallography Open Database and relaxing it with the learned potential PET-OMat", "space_group": "Cmmm", "cell": {"a": 2.968, "b": 11.213, "c": 3.023}, "sites": [["V", "4i", 0, 0.1452, 0], ["Ru", "2c", 0.5, 0, 0.5], ["B", "4j", 0, 0.2932, 0.5]]}}, "values": {"formation_energy_eV_per_atom": -0.721, "energy_above_hull_meV_per_atom": 12, "cohesive_energy_eV_per_atom": 6.33, "band_gap_eV": 0.0, "states_at_fermi_level_per_eV_per_atom": 0.61, "unenhanced_sommerfeld_coefficient_mJ_per_K2_per_mol_of_atoms": 1.44, "density_g_per_cm3": 7.52, "volume_Å3_per_atom": 9.92, "magnetic_order": "none", "dimensions_of_bonding": 3, "is_polar": false, "nearest_neighbours_Å": {"B–B": 1.76, "V–B": 2.22, "Ru–B": 2.3}, "neighbours": {"V": "6 B (4 at 2.22 and 2 at 2.23 Å), 4 Ru at 2.66 Å and 7 V at 2.77 to 3.23 Å", "Ru": "2 B at 2.30 Å (180° apart), 8 V at 2.66 Å and 4 Ru (2 at 2.96 and 2 at 3.01 Å)", "B": "2 B at 1.76 Å (114° apart), 6 V (4 at 2.22 and 2 at 2.23 Å) and 1 Ru at 2.30 Å"}, "lowest_mixture_of_other_formulas": [{"formula": "VB", "space_group": "Cmcm", "share_of_atoms": 0.8, "formation_energy_eV_per_atom": -0.917, "structure_is_from": "the Materials Project"}, {"formula": "Ru", "share_of_atoms": 0.2}], "energy_above_that_mixture_meV_per_atom": 12}, "notes_on_the_results": {"notes": ["No lower state came from starting with parallel or opposed spins."]}, "run_times": {"relaxation_and_ground_state": ["r²SCAN single point, 11 runs: from 4 s (5 atoms, 672 k-points, light settings) to 15 s (10 atoms, 384 k-points, spin-polarised, light settings) on 4 vCPUs (AMD EPYC), summing to 96 s.", "r²SCAN single point (10 atoms, 336 k-points, spin-polarised, light settings): 8 s on 16 vCPUs (AMD EPYC).", "r²SCAN relaxation (5 atoms, 800 k-points, 6 steps): 14 s on 4 vCPUs (AMD EPYC).", "r²SCAN relaxation (5 atoms, 1,728 k-points, 5 steps): 9 s on 16 vCPUs (AMD EPYC).", "r²SCAN single point with band energies (5 atoms, 1,080 k-points, bands at 670 k-points): 13 s on 4 vCPUs (AMD EPYC).", "Together these used 13 vCPU-minutes."]}}